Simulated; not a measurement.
{"formula": "LiSbBr4", "space_group": "P2/m", "property": "band gap", "method": {"name": "HSE06, without phonons or spin–orbit coupling, but for the values that name the coupling", "program": "dft", "known_error": "In our tests on 31 oxides and halides of Zn, Cd, Ga, In, Ge, Sn or Sb, HSE06's gap was nearly always narrower than the measured one, by 0.55 eV on average."}, "notes": ["The change that spin–orbit coupling makes to the gap is from HSE06 made self-consistent with it.", "Coordinates of k are in the reciprocal axes of the conventional cell."], "values": {"band_gap_eV": 2.42, "gap_type": "indirect", "valence_top_at": "zone-boundary point k = (0, 0.5, 0)", "conduction_bottom_at": "zone-boundary point k = (0.5, 0, 0)", "least_direct_gap_eV": 2.74, "least_direct_gap_at": "zone-boundary point k = (0.5, 0, 0)", "band_gap_with_spin_orbit_eV": 2.32, "least_direct_gap_with_spin_orbit_eV": 2.61}, "structure": {"cell": {"a": 6.872, "b": 3.995, "c": 6.686, "beta": 109.08}, "sites": [["Li", "1a", 0, 0, 0], ["Sb", "1e", 0.5, 0.5, 0], ["Br", "2m", 0.2475, 0, 0.7384], ["Br", "2n", 0.2364, 0.5, 0.2372]], "relaxed_in": "r²SCAN+rVV10", "starting_structure": "a calculated one from the Alexandria database"}, "ground_state": {"method": "r²SCAN+rVV10", "program": "dft", "energy_above_hull_meV_per_atom": 27, "band_gap_eV": 1.98, "band_gap_with_spin_orbit_eV": 1.89, "magnetic_order": "none"}, "run_times": {"this_property": ["HSE06 single point with band energies, 2 runs (6 atoms): 6 s (30 k-points, bands at 2 k-points) and 13 s (54 k-points, bands at 9 k-points) on 16 vCPUs (AMD EPYC).", "HSE06+SOC single point with band energies (6 atoms, 30 k-points, bands at 2 k-points): 26 s on 16 vCPUs (AMD EPYC).", "Together these used 12 vCPU-minutes."]}}